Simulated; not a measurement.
{"formula": "BiGeF7", "space_group": "P2_1", "property": "phonon spectrum", "method": {"name": "harmonic phonons by finite displacements in r²SCAN", "program": "The DFT code for the forces and phonopy 4.13 for the interpolation, with our own scripts for the force constants and sums", "known_error": "In our tests of r²SCAN on insulators without moments, the highest optical frequency at Γ, without any longitudinal shift, was typically 1.3% from the measured one (91 crystals) and the entropy at 298 K 1.2% (62), with nine in ten within about 6 and 4%, but one soft polar mode was 30% too low."}, "notes": ["The force constants are from frozen waves at 8 distinct wavevectors, on a superlattice that is at least 10 Å across.", "The LO–TO splitting is from Born charges and ε∞ found by perturbation theory with r²SCAN.", "The optical frequencies at Γ are without the shift of the longitudinal modes.", "The sums over the modes are given whether or not the crystal survives to each temperature, and leave out anharmonicity and thermal expansion.", "An instability between the calculated wavevectors could be missed, as could a weak one to a uniform strain.", "The Debye temperature is that of a Debye spectrum with the same mean frequency, and can lie far from the usual one, which rests on the sound waves.", "The dispersion's lines are in the reciprocal axes of the conventional cell, and run from Γ up to the wave that doubles the primitive cell. A point with * is interpolated, which is least sure for the lowest branches, and can make a real mode imaginary. At ζ = 0 the longitudinal modes have their shift for that direction.", "Wavevectors q are in the reciprocal axes of the conventional cell.", "The vibrations are calculated without spin–orbit coupling, which can shift them with such heavy atoms.", "The remaining notes are on the crystal's structure and ground state.", "Without spin–orbit coupling, the gap in r²SCAN of a compound of Pb, Bi or Po can be far wider than the real one, as it is in PbTe and Bi₂Te₃.", "With spin–orbit coupling a gap in r²SCAN is usually too narrow, so it needn't be nearer the real one than the gap without."], "values": {"has_imaginary_modes": false, "highest_frequency_cm-1": 680, "optical_frequencies_at_gamma_cm-1": [66, 68, 68, 76, 86, 87, 98, 105, 117, 123, 125, 126, 137, 139, 143, 184, 194, 196, 200, 210, 211, 223, 228, 237, 265, 291, 304, 306, 307, 317, 322, 327, 330, 331, 344, 345, 348, 358, 369, 433, 459, 467, 538, 551, 554, 572, 573, 575, 594, 644, 655], "highest_longitudinal_frequency_at_gamma_cm-1": 675, "frequencies_at_zone_boundary_cm-1": {"q = (0, 0, 1/2)": [33, 38, 57, 64, 67, 74, 79, 87, 98, 99, 104, 109, 117, 124, 133, 142, 155, 160, 186, 195, 198, 204, 210, 213, 221, 232, 238, 266, 297, 301, 306, 307, 319, 323, 324, 332, 338, 345, 348, 353, 365, 395, 436, 458, 473, 499, 554, 554, 572, 573, 620, 643, 656, 668], "q = (1/2, 1/2, 0)": [40, 40, 60, 60, 74, 74, 86, 86, 104, 104, 106, 106, 117, 117, 129, 129, 134, 134, 193, 193, 201, 201, 218, 218, 230, 230, 246, 246, 292, 292, 308, 308, 321, 321, 336, 336, 345, 345, 347, 347, 368, 368, 444, 444, 540, 540, 561, 561, 573, 573, 584, 584, 646, 646], "q = (1/2, 0, 0)": [42, 55, 61, 69, 80, 83, 92, 95, 95, 99, 103, 107, 117, 123, 127, 133, 151, 157, 191, 193, 194, 212, 217, 218, 226, 233, 234, 255, 297, 300, 307, 311, 320, 324, 325, 328, 333, 344, 348, 356, 367, 387, 425, 434, 462, 472, 563, 569, 575, 578, 641, 644, 655, 666], "q = (1/2, 0, 1/2)": [49, 60, 67, 69, 79, 88, 88, 92, 96, 98, 106, 110, 115, 125, 136, 141, 153, 157, 188, 191, 197, 213, 218, 219, 224, 231, 237, 257, 297, 303, 304, 311, 317, 321, 329, 331, 337, 341, 345, 359, 362, 382, 419, 433, 445, 449, 558, 572, 581, 581, 638, 647, 666, 680], "q = (1/2, 1/2, 1/2)": [55, 55, 65, 65, 81, 81, 89, 89, 98, 98, 109, 109, 118, 118, 132, 132, 137, 137, 193, 193, 202, 202, 216, 216, 232, 232, 245, 245, 293, 293, 306, 306, 323, 323, 331, 331, 344, 344, 355, 355, 362, 362, 441, 441, 506, 506, 560, 560, 574, 574, 618, 618, 648, 648], "q = (0, 1/2, 0)": [59, 59, 73, 73, 86, 86, 95, 95, 105, 105, 112, 112, 120, 120, 135, 135, 142, 142, 193, 193, 202, 202, 219, 219, 229, 229, 251, 251, 296, 296, 304, 304, 323, 323, 330, 330, 345, 345, 355, 355, 366, 366, 435, 435, 464, 464, 566, 566, 582, 582, 641, 641, 650, 650], "q = (0, 1/2, 1/2)": [61, 61, 78, 78, 88, 88, 97, 97, 100, 100, 117, 117, 127, 127, 133, 133, 146, 146, 194, 194, 206, 206, 214, 214, 230, 230, 255, 255, 298, 298, 303, 303, 321, 321, 326, 326, 341, 341, 359, 359, 363, 363, 424, 424, 451, 451, 566, 566, 584, 584, 639, 639, 666, 666]}, "dispersion_cm-1": {"(ζ, 0, 0)": {"ζ = 0": [0, 0, 0, 66, 68, 68, 76, 86, 87, 98, 114, 117, 125, 126, 130, 139, 141, 170, 184, 194, 196, 205, 211, 220, 223, 237, 238, 266, 291, 305, 306, 308, 317, 322, 327, 331, 339, 345, 348, 354, 369, 385, 433, 462, 467, 538, 554, 554, 573, 575, 591, 643, 655, 670], "ζ = 1/4*": [29, 43, 45, 65, 70, 83, 84, 89, 92, 97, 105, 109, 121, 126, 131, 136, 142, 168, 187, 192, 197, 206, 215, 221, 225, 234, 236, 260, 295, 303, 305, 311, 320, 322, 325, 329, 338, 342, 350, 358, 366, 386, 429, 447, 461, 502, 560, 565, 571, 575, 624, 643, 651, 671], "ζ = 1/2": [42, 55, 61, 69, 80, 83, 92, 95, 95, 99, 103, 107, 117, 123, 127, 133, 151, 157, 191, 193, 194, 212, 217, 218, 226, 233, 234, 255, 297, 300, 307, 311, 320, 324, 325, 328, 333, 344, 348, 356, 367, 387, 425, 434, 462, 472, 563, 569, 575, 578, 641, 644, 655, 666]}, "(0, ζ, 0)": {"ζ = 0": [0, 0, 0, 66, 68, 68, 76, 86, 87, 105, 111, 117, 123, 125, 137, 139, 143, 155, 185, 193, 196, 200, 209, 222, 224, 228, 242, 265, 293, 304, 307, 307, 322, 327, 327, 331, 335, 344, 348, 358, 367, 387, 436, 459, 467, 538, 551, 568, 572, 575, 594, 644, 651, 658], "ζ = 1/4*": [34, 47, 47, 69, 76, 82, 83, 92, 95, 108, 111, 116, 120, 123, 138, 138, 140, 148, 188, 194, 199, 201, 214, 221, 226, 229, 245, 260, 294, 301, 305, 305, 321, 324, 329, 335, 336, 348, 349, 359, 361, 379, 435, 447, 462, 497, 561, 570, 578, 578, 622, 643, 646, 658], "ζ = 1/2": [59, 59, 73, 73, 86, 86, 95, 95, 105, 105, 112, 112, 120, 120, 135, 135, 142, 142, 193, 193, 202, 202, 219, 219, 229, 229, 251, 251, 296, 296, 304, 304, 323, 323, 330, 330, 345, 345, 355, 355, 366, 366, 435, 435, 464, 464, 566, 566, 582, 582, 641, 641, 650, 650]}, "(0, 0, ζ)": {"ζ = 0": [0, 0, 0, 66, 68, 68, 76, 86, 89, 98, 111, 117, 125, 126, 127, 139, 143, 177, 184, 194, 196, 205, 211, 216, 223, 229, 237, 266, 291, 305, 306, 307, 317, 322, 328, 331, 342, 345, 345, 348, 369, 394, 433, 459, 467, 550, 554, 566, 572, 573, 575, 640, 655, 673], "ζ = 1/4*": [21, 24, 48, 62, 66, 71, 77, 84, 93, 100, 108, 115, 121, 125, 131, 141, 144, 172, 185, 195, 196, 205, 212, 213, 222, 231, 237, 266, 294, 303, 307, 307, 319, 321, 327, 331, 340, 344, 347, 350, 367, 394, 434, 459, 469, 524, 553, 555, 572, 573, 607, 641, 654, 672], "ζ = 1/2": [33, 38, 57, 64, 67, 74, 79, 87, 98, 99, 104, 109, 117, 124, 133, 142, 155, 160, 186, 195, 198, 204, 210, 213, 221, 232, 238, 266, 297, 301, 306, 307, 319, 323, 324, 332, 338, 345, 348, 353, 365, 395, 436, 458, 473, 499, 554, 554, 572, 573, 620, 643, 656, 668]}}, "density_of_states": {"bin_width_cm-1": 40, "percent_of_modes": [1, 9, 14, 9, 5, 11, 3, 9, 14, 4, 2, 4, 1, 2, 6, 2, 5]}, "mean_frequency_cm-1": 283, "mean_frequency_by_element_cm-1": {"Bi": 108, "Ge": 316, "F": 303}, "debye_temperature_of_the_mean_frequency_K": 543, "widest_gap_cm-1": 25, "branch_groups": [{"branches": 18, "range_cm-1": [0, 178], "kinetic_energy_percent": {"F": 59, "Bi": 30, "Ge": 11}}, {"branches": 10, "range_cm-1": [184, 266], "kinetic_energy_percent": {"F": 93}}, {"branches": 14, "range_cm-1": [291, 406], "kinetic_energy_percent": {"F": 83, "Ge": 16}}, {"branches": 12, "range_cm-1": [419, 680], "kinetic_energy_percent": {"F": 87, "Ge": 12}}], "zero_point_energy_meV_per_atom": 52.7, "vibrational_free_energy_meV_per_atom": {"50 K": 52, "100 K": 50, "200 K": 36, "298 K": 14, "600 K": -92, "1000 K": -289}, "vibrational_entropy_J_per_K_mol_atoms": {"50 K": 2.6, "100 K": 7.8, "200 K": 17.6, "298 K": 25.3, "600 K": 41.0, "1000 K": 53.3}, "isochoric_heat_capacity_J_per_K_mol_atoms": {"50 K": 4.9, "100 K": 10.6, "200 K": 17.6, "298 K": 20.7, "600 K": 23.7, "1000 K": 24.5}, "isochoric_specific_heat_at_298_K_J_per_g_K": 0.45, "mean_on_site_force_constant_N_per_m": {"Bi": 201, "Ge": 578, "F": 136}, "rms_displacement_along_one_axis_at_298_K_Å": {"Bi": 0.083, "Ge": 0.079, "F": 0.128}, "rms_displacement_along_one_axis_at_0_K_Å": {"Bi": 0.032, "Ge": 0.036, "F": 0.067}, "rms_displacement_by_axis_at_298_K_Å": {"Bi": {"a": 0.085, "b": 0.085, "c": 0.08}, "Ge": {"a": 0.079, "b": 0.082, "c": 0.075}, "F": {"a": 0.128, "b": 0.134, "c": 0.12}}}, "structure": {"cell": {"a": 5.972, "b": 5.356, "c": 8.046, "beta": 100.42}, "sites": [["Bi", "2a", 0.1673, 0, 0.1833], ["Ge", "2a", 0.3004, 0.0203, 0.7191], ["F", "2a", 0.0474, 0.8403, 0.7177], ["F", "2a", 0.0884, 0.6513, 0.0335], ["F", "2a", 0.1323, 0.3064, 0.7168], ["F", "2a", 0.2492, 0.0163, 0.4943], ["F", "2a", 0.357, 0.039, 0.9489], ["F", "2a", 0.4523, 0.7126, 0.2842], ["F", "2a", 0.4762, 0.7482, 0.732]], "relaxed_in": "r²SCAN", "starting_structure": "a guess, made by putting other elements into another crystal's structure, and relaxing or resizing it with learned potentials"}, "ground_state": {"method": "r²SCAN", "program": "dft", "energy_above_hull_meV_per_atom": 0, "magnetic_order": "none"}, "notes_on_the_results": {"notes": ["The zone's boundary is listed only where a wave doubles the cell. The softest mode there has 58% of its kinetic energy on Bi, 27% on F and 15% on Ge, and moves the atoms mostly along b."]}, "run_times": {"this_property": ["r²SCAN single point, 55 runs (18 atoms, 64 k-points): 22 to 32 s each on 4 vCPUs (AMD EPYC), summing to 24 min.", "r²SCAN single point, 189 runs (36 atoms, 32 k-points): 12 to 26 s each on 16 vCPUs, summing to 58 min.", "r²SCAN DFPT permittivity and Born charges with their ground state (18 atoms, 36 k-points, further k-points of its own for the field's response): 17 s on 16 vCPUs (AMD EPYC).", "phonopy, phonon spectrum and thermal properties from given force constants (18 atoms): 4 s on 4 vCPUs (AMD EPYC).", "phonopy, phonon density of states from given force constants (18 atoms): 3 s on 4 vCPUs (AMD EPYC).", "phonopy, phonon dispersion from given force constants (18 atoms): 2 s on 4 vCPUs (AMD EPYC).", "Together these used 17 vCPU-hours."]}}